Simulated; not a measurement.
{"formula": "K3In4Br8", "space_group": "C2/m", "property": "band gap", "method": {"name": "HSE06, without phonons or spin–orbit coupling", "program": "dft", "known_error": "We have no test on such magnets, and in our tests on 44 magnetic insulators of 3d metals HSE06 missed the measured gap by 0.7 eV on average."}, "notes": ["Whether the gap is direct is judged in the zone of the magnetic cell, which is twice as large as the crystal's primitive cell and folds its bands.", "HSE06 with spin–orbit coupling isn't set up here for magnets.", "Spin–orbit coupling, which is left out, may change this gap.", "The remaining notes are on the crystal's structure and ground state.", "r²SCAN+rVV10 can choose the wrong magnetic order, or give one to a crystal that really has none."], "values": {"band_gap_eV": 0.86, "gap_type": "indirect", "least_direct_gap_eV": 0.94, "band_gap_with_spin_orbit_eV": null, "sizes_of_the_largest_moments_within_atomic_spheres_μB": {"In": 0.34}}, "structure": {"cell": {"a": 13.023, "b": 13.034, "c": 9.199, "beta": 134.88}, "sites": [["K", "2a", 0, 0, 0], ["K", "4f", 0.25, 0.25, 0.5], ["In", "2b", 0, 0.5, 0], ["In", "2c", 0, 0, 0.5], ["In", "4e", 0.25, 0.25, 0], ["Br", "4g", 0, 0.2479, 0], ["Br", "4h", 0, 0.2257, 0.5], ["Br", "4i", 0.2238, 0, 0.4978], ["Br", "4i", 0.2239, 0, 0.9514]], "relaxed_in": "r²SCAN+rVV10", "starting_structure": "a calculated one from the Alexandria database"}, "ground_state": {"method": "r²SCAN+rVV10", "program": "dft", "energy_above_hull_meV_per_atom": 91, "band_gap_eV": 0.39, "magnetic_order": "antiferromagnetic"}, "run_times": {"this_property": ["HSE06 single point with band energies (30 atoms, 4 k-points, bands at 4 k-points, spin-polarised): 71 s on 32 vCPUs (Intel Xeon)."]}}